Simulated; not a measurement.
{"formula": "Fr4Mn3F10", "space_group": "I4/mmm", "property": "magnetic ground state among collinear orders", "method": {"name": "r²SCAN+U (U = 1.7 eV on Mn)", "program": "dft", "known_error": "On oxides and halides with a U in our tests, it told rightly whether a magnet has a net moment or is an antiferromagnet in 158 of 184, missed measured ordered moments by 0.3 μB on average, and gave an order to 10 of 11 that really have none."}, "notes": ["The moments are spins alone, and a site's is that within a sphere whose radius is about 0.4 of its atom's shortest bond.", "A label such as Mn1 counts that element's sites, in the structure's order.", "The values with spin–orbit coupling rest on a further run, with no atom moved and the spins started along c. All the others leave it out.", "Nearly all the compounds of Fr from which the hull is built are copies of like elements' compounds, so a missing competing phase is likelier than usual.", "In our tests on five chlorides and bromides, the gap in r²SCAN with a U was up to 1.5 eV too narrow. We have tested no fluoride, whose gap may be several eV too narrow."], "caution": "Some of these results are doubtful; see the notes after them.", "structure": {"cell": {"a": 4.384, "c": 32.681}, "sites": [["Fr", "4e", 0, 0, 0.2966], ["Fr", "4e", 0, 0, 0.4326], ["Mn", "2a", 0, 0, 0], ["Mn", "4e", 0, 0, 0.1337], ["F", "4c", 0, 0.5, 0], ["F", "4e", 0, 0, 0.0667], ["F", "4e", 0, 0, 0.1974], ["F", "8g", 0, 0.5, 0.1351]], "relaxed_in": "r²SCAN+U (U = 1.7 eV on Mn)", "starting_structure": "a guess, made by putting other elements into another crystal's structure, with its cell estimated from like compounds, by learned potentials and a fit to DFT's volumes"}, "values": {"magnetic_order": "antiferromagnetic", "kind_of_order_is_decided_in_this_method": true, "net_moment_μB_per_formula_unit": 0.0, "site_moments_μB": {"Mn1": [4.32, -4.32], "Mn2": [4.22, -4.22], "F3": [0.03, -0.03]}, "with_spin_orbit": {"sizes_of_spin_moments_μB": {"Mn": {"from": 4.22, "to": 4.32}}}, "without_it_on_the_same_k_points": {"sizes_of_spin_moments_μB": {"Mn": {"from": 4.22, "to": 4.32}}}, "list_of_orders": [{"order": "the ground state's order (spins opposed in all of the Mn1–Mn2 pairs at 4.37 Å, all of the Mn1–Mn1 pairs at 4.38 Å, all of the Mn2–Mn2 pairs at 4.38 Å and half at 8.21 Å)", "energy_meV_per_magnetic_atom": -17.2}, {"order": "spins opposed in none of the Mn1–Mn2 pairs at 4.37 Å, all of the Mn1–Mn1 pairs at 4.38 Å, all of the Mn2–Mn2 pairs at 4.38 Å and half at 8.21 Å", "energy_meV_per_magnetic_atom": -14.0}, {"order": "spins opposed in all of the Mn1–Mn2 pairs at 4.37 Å, half of the Mn1–Mn1 pairs at 4.38 Å, half of the Mn2–Mn2 pairs at 4.38 Å and half at 8.21 Å", "energy_meV_per_magnetic_atom": -10.8}, {"order": "parallel spins", "energy_meV_per_magnetic_atom": 0}]}, "ground_state": {"method": "r²SCAN+U", "program": "dft", "energy_above_hull_meV_per_atom": 10}, "notes_on_the_results": {"notes": ["By their coarse meshes of k-points, the list's energies can be several meV off.", "Spins are opposed in all of the Mn1–Mn2 pairs at 4.37 Å and in all of the Mn1–Mn1 pairs at 4.38 Å. The pairs that F bridges at over 140° are Mn–F–Mn at 4.38 Å (178 to 180°), all opposed.", "This is the lowest state found from nine collinear starts. The list's distances and energies, per Mn, are from rougher runs with fewer k-points, on the structure relaxed from parallel spins. With the full k-points, and relaxed only where that promised a gain, this state lies 17.1 meV per Mn below parallel spins. Relaxing this order promised next to no gain, so its structure is the one to which the parallel start relaxed. The list leaves out further states, from −7.3 up."]}}